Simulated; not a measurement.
{"formula": "ScP2O7", "space_group": "P2_1", "property": "electric field gradients and quadrupole couplings", "method": {"name": "r²SCAN", "program": "dft", "known_error": "In our tests on 74 crystals, none a known magnet or with a U, 83 quadrupole couplings lay typically 10% from the measured ones, but small ones can be far off, and in four salts with nearly degenerate d orbitals Fe's Mössbauer splittings were mostly 1.6 to 3 times too large."}, "notes": ["The gradients are for atoms at rest. Vzz is the tensor's principal value of largest size. A coupling is the size of eQVzz/h, for the isotope's tabulated quadrupole moment Q (Stone, IAEA, INDC(NDS)-0833, 2021). A site's number counts its element's sites in the structure's order.", "The gradients are those of the magnetic state, whose order, uneven filling of the orbitals or slight distortion can give a site a gradient or an asymmetry that the structure's symmetry forbids. Where it makes a site's atoms differ, the largest is given. An NQR line leaves out the hyperfine field of that order, which would split it.", "The remaining notes are on the crystal's structure and ground state.", "By the formula's charges, its anions' p bands have holes, which r²SCAN tends to spread too far. A real crystal would probably trap those, on single anions or between two, and so have a wider gap.", "r²SCAN can choose the wrong magnetic order, or give one to a crystal that really has none."], "caution": "Some of these results are doubtful; see the notes after them.", "values": {"sites": {"Sc": {"Vzz_1e21_V_per_m2": -1.14, "asymmetry": 0.9, "Vzz_axis": "at 65° to its shortest bond (to O)", "isotope": "45Sc", "quadrupole_coupling_size_MHz": 6.06, "highest_NQR_line_MHz": 1.19}, "P1": {"Vzz_1e21_V_per_m2": 4.94, "asymmetry": 0.37}, "P2": {"Vzz_1e21_V_per_m2": 4.82, "asymmetry": 0.41}, "O1": {"Vzz_1e21_V_per_m2": -7.92, "asymmetry": 0.68, "isotope": "17O", "quadrupole_coupling_size_MHz": 4.91, "highest_NQR_line_MHz": 1.37}, "O2": {"Vzz_1e21_V_per_m2": 7.77, "asymmetry": 0.58, "isotope": "17O", "quadrupole_coupling_size_MHz": 4.81, "highest_NQR_line_MHz": 1.36}, "O3": {"Vzz_1e21_V_per_m2": -8.13, "asymmetry": 0.46, "isotope": "17O", "quadrupole_coupling_size_MHz": 5.03, "highest_NQR_line_MHz": 1.45}, "O4": {"Vzz_1e21_V_per_m2": 6.64, "asymmetry": 0.95, "isotope": "17O", "quadrupole_coupling_size_MHz": 4.11, "highest_NQR_line_MHz": 1.1}, "O5": {"Vzz_1e21_V_per_m2": 13.1, "asymmetry": 0.45, "isotope": "17O", "quadrupole_coupling_size_MHz": 8.09, "highest_NQR_line_MHz": 2.34}, "O6": {"Vzz_1e21_V_per_m2": -6.82, "asymmetry": 0.92, "isotope": "17O", "quadrupole_coupling_size_MHz": 4.22, "highest_NQR_line_MHz": 1.13}, "O7": {"Vzz_1e21_V_per_m2": -7.08, "asymmetry": 0.85, "isotope": "17O", "quadrupole_coupling_size_MHz": 4.38, "highest_NQR_line_MHz": 1.19}}}, "structure": {"cell": {"a": 5.149, "b": 8.455, "c": 7.113, "beta": 105.36}, "sites": [["Sc", "2a", 0.2061, 0, 0.231], ["P", "2a", 0.262, 0.2606, 0.6169], ["P", "2a", 0.3838, 0.6838, 0.0068], ["O", "2a", -0.0317, 0.8274, 0.3111], ["O", "2a", 0.1631, 0.1606, 0.438], ["O", "2a", 0.1534, 0.5658, 0.9671], ["O", "2a", 0.281, 0.8503, 0.0133], ["O", "2a", 0.4294, 0.1419, 0.7808], ["O", "2a", 0.4492, 0.3935, 0.5932], ["O", "2a", 0.4498, 0.1624, 0.1375]], "relaxed_in": "r²SCAN", "starting_structure": "a calculated one from the Materials Project"}, "ground_state": {"method": "r²SCAN", "program": "dft", "energy_above_hull_meV_per_atom": 125, "magnetic_order": "ferromagnetic", "kind_of_order_is_decided_in_this_method": false}, "notes_on_the_results": {"notes": ["Where the asymmetry is near 1, Vzz's sign and axis say little.", "The remaining notes are on the crystal's structure and ground state.", "The crystal's relaxation moved far from the starting structure.", "The magnetic order is undecided, since the lowest states are too close to rank with confidence."]}, "run_times": {"this_property": ["r²SCAN single point with electric field gradients (20 atoms, 120 k-points, spin-polarised): 38 s on 16 vCPUs (AMD EPYC)."]}}